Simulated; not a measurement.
{"formula": "CaS", "space_group": "Fm-3m", "property": "the formation energy and the cohesive energy", "method": {"name": "the RPA on formation and cohesion, starting from the crystal as relaxed in r²SCAN", "program": "VASP 6.6.1", "as_run": ["VASP calculated the energy by the RPA, with exact exchange, on r²SCAN's orbitals, for the structure that r²SCAN relaxed, and moved no atom."], "by_quantity": ["formation energy, cohesive energy: RPA"], "in_general": "Exact exchange plus correlation in the random-phase approximation (RPA), on r²SCAN's orbitals, for the relaxed crystal, its elements and most free atoms, without vibrations. It takes metals and magnets. In our tests it missed 41 measured formation enthalpies by 0.05 eV per atom on average, and r²SCAN by 0.07. Twelve light insulators' cohesive energies were 0.1 to 0.4 eV per atom below the measurements in Goldzak et al. (2022). VASP gives the exchange and correlation energies. In a second check, our DFT code repeats them for the crystal and most elements, but no free atom. Our own scripts combine and extrapolate runs with several cutoffs, k-meshes, boxes and frozen cores.", "caveats": ["The error is judged from the changes with the k-mesh and from tests against a second program. The cohesive energy's error also has an allowance for the free atoms, which is largest, and partly a guess, for an open d shell. Both errors leave out the RPA's own error.", "The RPA's orbitals, r²SCAN's and not PBEsol's, were chosen here partly because they matched measured energies and volumes slightly better, in tests that may have included this crystal."]}, "notes": ["VASP calculated the energy by the RPA, with exact exchange, on r²SCAN's orbitals, for the structure that r²SCAN relaxed, and moved no atom.", "The error is judged from the changes with the k-mesh and from tests against a second program. The cohesive energy's error also has an allowance for the free atoms, which is largest, and partly a guess, for an open d shell. Both errors leave out the RPA's own error. Between two forms of one formula the elements cancel, which usually leaves an error of 0.01 to 0.025 eV per atom. The calculations went as far as 125 k-points for CaS."], "structure": {"cell": {"a": 5.696}, "sites": [["Ca", "4a", 0, 0, 0], ["S", "4b", 0.5, 0.5, 0.5]], "relaxed_in": "r²SCAN", "starting_structure": "a measured one from the Crystallography Open Database"}, "values": {"formation_energy_by_the_RPA_in_eV_per_atom": -2.46, "cohesive_energy_by_the_RPA_in_eV_per_atom": 4.6}, "notes_on_the_results": {"notes": ["Formation energy by the RPA: −2.46 ± 0.03 eV per atom, from fcc Ca (space group Fm-3m) and orthorhombic S₈ (space group Fddd), whose energies were found beforehand. That form of S is over our size limit for this set-up of the RPA, so its energy is taken as that of rhombohedral S₆ (space group R-3), less the 40 meV per atom by which r²SCAN+rVV10 puts that above it. Solid Ca and S are as r²SCAN+rVV10 relaxed them.", "r²SCAN itself gives a formation energy of −2.461 eV per atom.", "Cohesive energy by the RPA: 4.60 ± 0.05 eV per atom, from free atoms, without zero-point motion. For comparison, it gives 1.56 for fcc Ca and 2.73 for orthorhombic S₈, in eV per atom.", "r²SCAN itself gives a cohesive energy of 4.98 eV per atom. On the same structure as the RPA, exact exchange alone gives 3.4 eV per atom."], "on_the_method": {"uncertainty_of_the_calculation": {"formation energy": "0.03 eV per atom", "cohesive energy": "0.05 eV per atom"}}}, "run_times": {"this_calculation": ["Choice of k-meshes: 2 s on 4 vCPUs (AMD EPYC).", "VASP, r²SCAN ground state, 4 runs (2 atoms): from 7 s (3×3×3 k-mesh) to 13 s (5×5×5 k-mesh) on 16 vCPUs, summing to 40 s.", "VASP, RPA@r²SCAN total energy with its ground state (2 atoms, 4×4×4 k-mesh, 400 eV cutoff, all bands, 267 eV response cutoff): 2.2 min on 16 vCPUs (Intel Xeon).", "VASP, RPA@r²SCAN total energy at reduced cutoffs with its ground state, 2 runs (2 atoms, 320 eV cutoff, bands to 220 eV, 150 eV response cutoff): 30 s (4×4×4 k-mesh) and 79 s (5×5×5 k-mesh) on 16 vCPUs.", "Together these used 76 vCPU-minutes."]}}